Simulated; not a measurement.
{"formula": "VP4O12", "space_group": "C2/c", "property": "magnetic ground state among collinear orders", "method": {"name": "r²SCAN+U (U = 1 eV on V)", "program": "dft", "known_error": "On oxides and halides with a U in our tests, it told rightly whether a magnet has a net moment or is an antiferromagnet in 158 of 184, missed measured ordered moments by 0.3 μB on average, and gave an order to 10 of 11 that really have none. Its competing phases and elements may have used any of our builds. Put on one zero, their energies agreed within 0.13 meV per atom in nine of ten, but about one magnetic run in fifty ended in another state."}, "notes": ["The moments are spins alone, and a site's is that within a sphere whose radius is about 0.4 of its atom's shortest bond.", "A U can give moments to a compound with one d electron that really has none, as it does the metal SrVO₃, and VO₂, whose ions really pair."], "caution": "Some of these results are doubtful; see the notes after them.", "structure": {"cell": {"a": 8.025, "b": 11.164, "c": 9.288, "beta": 92.85}, "sites": [["V", "4e", 0, 0.1146, 0.25], ["P", "8f", 0.0516, 0.3268, 0.0371], ["P", "8f", 0.2399, 0.0376, 0.528], ["O", "8f", -0.0137, 0.2875, 0.6093], ["O", "8f", 0.1093, 0.2381, 0.1543], ["O", "8f", 0.1016, 0.4018, 0.3963], ["O", "8f", 0.1303, 0.0005, 0.6471], ["O", "8f", 0.162, 0.118, 0.4139], ["O", "8f", 0.1974, 0.425, 0.0554]], "relaxed_in": "r²SCAN+U (U = 1 eV on V)", "starting_structure": "a calculated one from the Materials Project"}, "values": {"magnetic_order": "ferromagnetic", "kind_of_order_is_decided_in_this_method": false, "net_moment_μB_per_formula_unit": 1.0, "magnetisation_T": 0.056, "site_moments_μB": {"V": 0.83}, "list_of_orders": [{"order": "parallel spins", "energy_meV_per_magnetic_atom": 0}, {"order": "spins opposed in none of the V–V pairs at 5.30 Å and half at 6.70 Å", "energy_meV_per_magnetic_atom": 0.1}, {"order": "spins opposed in none of the V–V pairs at 5.30 Å and all at 6.70 Å", "energy_meV_per_magnetic_atom": 0.1}, {"order": "spins opposed in half of the V–V pairs at 5.30 Å and half at 6.70 Å", "energy_meV_per_magnetic_atom": 0.8}, {"order": "spins opposed in all of the V–V pairs at 5.30 Å and all at 6.70 Å", "energy_meV_per_magnetic_atom": 1.6}]}, "ground_state": {"method": "r²SCAN+U", "program": "dft", "energy_above_hull_meV_per_atom": 38}, "notes_on_the_results": {"notes": ["By their coarse meshes of k-points, the list's energies can be several meV off.", "Another structure of this formula, one from the Materials Project in space group Pbcn, lies 19 meV per atom below the crystal.", "The magnetic order is undecided, since the lowest states are too close to rank with confidence. One of them has opposed spins and no net moment, and the values are for another.", "This is the lowest state found from 11 collinear starts. The list's distances and energies, per V, are from rougher runs with fewer k-points, on the structure relaxed from parallel spins. With the full k-points, and relaxed only where that promised a gain, the best other state lies 0.1 meV per V higher. In the rougher runs, an opposed order at +1.6 meV per V has a gap in r²SCAN+U that is 0.21 eV wider than parallel spins'. The list leaves out further states, from +0.8 up.", "The electrons with a U may settle in several states, and this is the lowest that a search found in this cell."]}}